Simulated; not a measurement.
{"formula": "NaEuAsS4", "space_group": "Ama2", "property": "Mössbauer parameters", "of": {"nucleus": "151Eu"}, "method": {"name": "r²SCAN", "program": "dft", "known_error": "In our tests its isomer shifts missed 26 measured ones by 1.3 mm/s on average, of a range of 14."}, "notes": ["The parameters are for atoms at rest. Velocities are for the γ ray of 21.54 keV. The coupling is eQVzz, for the ground level's tabulated quadrupole moment Q of +903 mb (Stone, IAEA, INDC(NDS)-0833, 2021).", "The isomer shift is against EuF₃, from the density at the nucleus by a straight line that is fitted to the measured shifts of 26 sites. It spreads the shifts of Eu(II) about half as widely again as they are measured. For Eu(III) it has held only in oxides and a fluoride. Beside Cl and Br, r²SCAN left that ion partly divalent, and its shift 4 mm/s too low. We haven't compared this nucleus's calculated couplings with measured ones.", "Spin–orbit coupling is left out, which can move the gradients at and beside Eu. In our tests it moved some heavy elements' by next to nothing, and Bi's in Bi₂Se₃ by over half.", "The gradients are those of the magnetic state, whose order, uneven filling of the orbitals or slight distortion can give a site a gradient or an asymmetry that the structure's symmetry forbids.", "The remaining notes are on the crystal's structure and ground state.", "r²SCAN can make the volume of a compound of divalent Eu 5% too small.", "r²SCAN puts europium's filled 4f states too high, so the real gap may be much wider than r²SCAN's.", "r²SCAN can choose the wrong magnetic order, or give one to a crystal that really has none."], "structure": {"cell": {"a": 9.979, "b": 9.964, "c": 6.784}, "sites": [["Na", "4b", 0.25, 0.1871, 0], ["Eu", "4a", 0, 0, 0.449], ["As", "4b", 0.25, 0.2836, 0.4741], ["S", "4b", 0.25, 0.0892, 0.6277], ["S", "4b", 0.25, 0.4353, 0.7102], ["S", "8c", 0.0688, 0.2847, 0.2927]], "relaxed_in": "r²SCAN", "starting_structure": "a measured one from the Crystallography Open Database"}, "values": {"sites": {"Eu": {"isomer_shift_mm_per_s": -11.8, "quadrupole_coupling_mm_per_s": -14.54, "Vzz_1e21_V_per_m2": -11.6, "asymmetry": 0.16, "Vzz_axis": "at 25° to its shortest bond (to S)"}}}, "ground_state": {"method": "r²SCAN", "program": "dft", "energy_above_hull_meV_per_atom": 14, "magnetic_order": "antiferromagnetic"}, "notes_on_the_results": {"notes": ["No hyperfine field is given, since in our tests at Eu and Gd its contact part was 3 to 8 times the whole measured field."]}, "run_times": {"this_property": ["r²SCAN single point with electric field gradients (28 atoms, 128 k-points, spin-polarised): 2.7 min on 16 vCPUs (AMD EPYC)."]}}